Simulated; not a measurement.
{"material": "amorphous SiO₂/largely crystalline HfO₂ with an oxide layer of 75% B and 25% Sn", "family": "dipole layers between amorphous silica and largely crystalline hafnia", "design": {"dopant": "Sn", "codopant": "B", "share": 75}, "added_cations_1e14_per_cm2": {"B": 5.44, "Sn": 1.81}, "method": "Learned potentials made this structure. NEP89 quenched the two films, and PET-MAD relaxed them, and then, with every mass set to 25 u, melted the middle of the stack at 5000 K, held it at 3200 K for 4.5 ps, cooled it to 1400 K in 9 ps and then to 100 K, and relaxed it. r²SCAN at 500 eV (PAW, Γ point, dipole correction) then relaxed it for up to 12 steps, towards 0.12 eV/Å. Atoms tagged 0 stayed where the potentials put them, and those tagged 2 moved as one body. The undoped stacks' and crystalline oxides' values were calculated beforehand in the DFT code, with the same PAW files. A threshold shift is the vacuum step of a blank, which is the same stack with a layer of HfO₂, less this stack's.", "check_against_measurements": "This method missed its check: for six elements, differences between mean shifts were 0.32 V off, where 0.25 was allowed and predicting no change gives 0.44. That supports a large change's direction, and not its size. The other quantities are unchecked. No measured shift was compared for B. No measured shift was compared for Sn.", "limits": "There is no silicon channel, gate metal or fixed charge, and the layer was put at the interface by hand. The potentials have no explicit long-range electrostatics. PET-MAD's energies favour large dipoles more than r²SCAN's do, so it probably exaggerates differences between layers. The slab's free faces can set its gap. The melt's height is fixed by an assumed volume for each oxide, which the added thickness mostly repeats.", "note": "This is one small glass. Its step scatters from glass to glass by 0.6 to 1.2 V, depending on the layer, so only the mean of many is a prediction. A state's shares are as the DFT code divides it among the atoms, and another division would give other shares.", "zero_of_the_shifts": "The blank only adds HfO₂ to HfO₂, which should shift nothing, yet its vacuum step lies 0.26 ± 0.05 V from that of the stack with no layer, for an unknown cause. So the zero of these shifts is unsure by about that much, and those from the blank were mostly more negative than the measured ones. This layer's mean shift is negative from the blank and positive from the stack with no layer, so the calculation doesn't show which way it moves a threshold.", "threshold_shift_of_all_cells_V": {"mean": -0.013, "standard_error": 0.08, "cells": 111, "mean_from_the_stack_with_no_layer": 0.24}, "left_out_of_the_mean_because": "the gap was under 0.2 eV", "r2SCAN": {"vacuum_step_hafnia_less_silica_eV": -1.526, "slab_gap_eV": 0.064, "highest_filled_state_shares": {"O": 0.93, "Si": 0.06, "Hf": 0.0, "B": 0.0, "Sn": 0.01}, "lowest_empty_state_shares": {"O": 0.56, "Si": 0.03, "Hf": 0.03, "B": 0.0, "Sn": 0.37}, "threshold_shift_V": 0.006, "largest_force_left_eV_per_angstrom": 0.109, "dopants": {"B": {"effective_coordination_number": 3.13, "oxygen_bond_angstrom": 1.391, "share_of_its_oxygens_on_Si": 0.11, "share_of_its_oxygens_on_Hf": 0.78}, "Sn": {"effective_coordination_number": 4.24, "oxygen_bond_angstrom": 1.988, "share_of_its_oxygens_on_Si": 0.7, "share_of_its_oxygens_on_Hf": 0.3}}, "Si_O_Si_bridges": 42, "oxygens_on_one_Si": 12, "O_O_bonds": 0}, "structure_from_the_learned_potentials": {"cell_angstrom": [10.5, 10.5, 29.0], "elements": "O Si O Si O O O Si O O Si Si O O Si Si O Si O Si O O O O O O Si O O Si Si O Si O O O O O O O O O Si O Si Si Si Si O O O O O O O O Si Si O O O O Si Si O O Si O O O O Si O O Hf O Hf O O O O O O O Hf Hf O Hf O O O O O O O O O O O Hf O Hf O O O Hf Hf O Hf O Hf O O O O Hf O O O O O Hf Hf Hf O Hf O Hf O O O O O Hf Hf O Hf Hf Hf O Hf O Hf O B O O B B O B O O O Sn O O O O B O Sn O O B", "tags": "100110101110011100010110001110011100100000011001011110001000101100111110121121111111111222122111222222212111222122212121222111112221211222211122111111111111111111111", "positions_angstrom": [[9.44, 10.027, 16.047], [8.084, 5.656, 6.633], [2.458, 1.23, 7.829], [0.364, 1.051, 12.31], [5.54, 4.313, 11.142], [4.621, 7.228, 5.538], [2.286, 2.949, 9.908], [8.967, 0.831, 7.217], [4.764, 6.391, 12.494], [5.934, 8.266, 10.556], [2.65, 2.947, 11.461], [7.81, 8.662, 6.834], [7.625, 8.585, 8.467], [8.599, 6.553, 10.762], [4.327, 5.372, 11.334], [6.698, 9.333, 9.646], [8.011, 5.58, 8.261], [2.859, 3.557, 5.8], [8.404, 7.239, 6.306], [5.155, 5.98, 15.387], [5.014, 1.647, 7.276], [1.699, 7.098, 10.804], [0.961, 4.666, 14.966], [6.356, 9.006, 6.202], [0.539, 3.223, 7.997], [4.599, 8.04, 8.001], [5.556, 2.71, 11.085], [9.404, 4.164, 10.042], [7.459, 0.201, 13.513], [5.016, 5.669, 5.952], [3.93, 6.607, 8.427], [7.304, 10.483, 10.739], [1.228, 7.368, 9.255], [3.031, 4.49, 11.851], [9.648, 1.973, 6.268], [4.716, 5.544, 7.53], [0.717, 0.298, 10.9], [10.43, 6.488, 8.985], [6.643, 5.344, 5.868], [5.637, 10.237, 8.791], [2.336, 6.854, 8.185], [2.965, 3.714, 7.411], [6.07, 1.26, 8.422], [9.278, 1.412, 12.096], [9.022, 7.89, 11.56], [10.417, 3.417, 6.479], [4.815, 8.59, 6.472], [1.462, 7.621, 12.316], [9.85, 0.458, 8.512], [1.763, 6.612, 13.522], [1.014, 9.178, 17.486], [1.442, 2.316, 12.33], [4.103, 6.14, 9.951], [3.967, 4.629, 5.205], [7.546, 1.38, 7.775], [0.984, 8.976, 9.077], [7.746, 0.871, 12.054], [3.644, 0.997, 6.687], [3.87, 9.921, 6.257], [9.304, 4.615, 6.248], [4.083, 2.123, 11.57], [1.226, 3.705, 5.496], [9.115, 5.623, 9.499], [2.013, 5.919, 14.944], [8.76, 9.914, 6.429], [3.258, 1.998, 5.44], [10.43, 10.01, 9.711], [6.734, 2.153, 12.034], [5.879, 2.318, 9.584], [10.369, 7.887, 12.475], [7.828, 8.16, 12.609], [2.073, 2.758, 8.364], [8.812, 2.312, 20.195], [3.241, 9.158, 21.973], [8.779, 6.095, 18.107], [8.565, 7.736, 19.859], [1.489, 8.044, 22.259], [1.165, 8.259, 19.933], [2.52, 8.841, 12.524], [7.468, 1.803, 17.779], [3.66, 5.666, 14.897], [0.369, 5.92, 18.711], [3.432, 2.784, 15.237], [5.899, 4.556, 15.486], [3.03, 2.338, 17.022], [5.151, 6.506, 18.702], [5.509, 2.847, 20.026], [10.24, 0.13, 23.362], [8.488, 4.228, 23.788], [4.987, 4.228, 23.795], [8.189, 8.249, 15.263], [8.491, 1.422, 23.737], [1.492, 9.482, 23.785], [3.809, 8.201, 18.45], [4.673, 9.14, 13.552], [3.199, 5.766, 18.956], [10.239, 9.158, 21.972], [8.488, 9.48, 23.788], [4.989, 6.671, 23.738], [3.241, 5.378, 23.364], [10.236, 1.381, 21.777], [3.241, 0.127, 23.364], [1.486, 6.672, 23.73], [6.91, 5.442, 18.569], [1.485, 1.424, 23.734], [4.834, 9.79, 17.678], [1.662, 4.381, 19.235], [9.329, 9.068, 10.473], [6.74, 0.128, 23.364], [3.242, 3.908, 21.973], [8.488, 2.792, 22.262], [8.733, 2.501, 15.519], [6.735, 3.909, 21.974], [3.241, 1.381, 21.782], [4.99, 9.479, 23.791], [1.112, 10.282, 15.631], [6.734, 6.632, 21.782], [6.246, 2.076, 15.433], [6.737, 9.16, 21.972], [3.307, 0.396, 17.084], [10.239, 6.63, 21.777], [8.488, 8.043, 22.261], [6.738, 5.377, 23.366], [10.196, 9.306, 19.103], [7.994, 9.914, 19.445], [10.477, 3.376, 16.067], [1.072, 1.659, 16.228], [1.96, 7.428, 18.186], [1.492, 4.23, 23.787], [3.241, 6.631, 21.78], [4.993, 1.422, 23.74], [1.786, 6.8, 16.283], [8.491, 6.669, 23.732], [7.18, 3.444, 16.752], [7.003, 1.296, 19.618], [10.24, 3.906, 21.972], [4.989, 8.041, 22.263], [1.491, 2.792, 22.26], [10.24, 5.378, 23.361], [1.498, 3.744, 17.437], [7.582, 0.605, 15.421], [10.442, 0.674, 19.427], [4.988, 2.791, 22.264], [6.738, 1.383, 21.78], [4.667, 3.031, 18.985], [3.293, 2.996, 19.098], [6.288, 8.191, 19.119], [8.964, 8.75, 16.269], [3.301, 9.132, 13.628], [9.172, 8.095, 17.456], [10.187, 1.784, 20.247], [5.091, 6.712, 16.812], [9.137, 4.214, 17.401], [5.074, 3.18, 17.673], [5.038, 3.117, 14.112], [7.954, 6.108, 16.189], [5.352, 0.306, 19.19], [2.701, 9.426, 14.821], [0.527, 0.303, 13.746], [7.506, 7.07, 15.362], [6.355, 9.923, 16.432], [5.887, 7.996, 12.506], [6.304, 6.947, 14.613], [0.813, 2.779, 20.134], [7.534, 8.611, 19.48]]}, "structure_after_r2SCAN": {"cell_angstrom": [10.5, 10.5, 29.0], "elements": "O Si O Si O O O Si O O Si Si O O Si Si O Si O Si O O O O O O Si O O Si Si O Si O O O O O O O O O Si O Si Si Si Si O O O O O O O O Si Si O O O O Si Si O O Si O O O O Si O O Hf O Hf O O O O O O O Hf Hf O Hf O O O O O O O O O O O Hf O Hf O O O Hf Hf O Hf O Hf O O O O Hf O O O O O Hf Hf Hf O Hf O Hf O O O O O Hf Hf O Hf Hf Hf O Hf O Hf O B O O B B O B O O O Sn O O O O B O Sn O O B", "tags": "100110101110011100010110001110011100100000011001011110001000101100111110121121111111111222122111222222212111222122212121222111112221211222211122111111111111111111111", "positions_angstrom": [[9.505, 9.778, 15.841], [8.084, 5.656, 6.633], [2.458, 1.23, 7.829], [0.314, 1.125, 12.201], [5.545, 4.385, 11.262], [4.621, 7.228, 5.538], [2.479, 2.886, 9.907], [8.967, 0.831, 7.217], [4.744, 6.474, 12.52], [5.942, 8.273, 10.546], [2.595, 3.058, 11.484], [7.81, 8.662, 6.834], [7.625, 8.585, 8.467], [8.586, 6.624, 10.719], [4.306, 5.463, 11.353], [6.703, 9.329, 9.628], [8.011, 5.58, 8.261], [2.859, 3.557, 5.8], [8.404, 7.239, 6.306], [5.194, 5.642, 14.882], [5.014, 1.647, 7.276], [1.745, 7.076, 10.748], [0.989, 4.529, 14.665], [6.356, 9.006, 6.202], [0.539, 3.223, 7.997], [4.599, 8.04, 8.001], [5.564, 2.814, 11.057], [9.399, 4.171, 10.124], [7.504, 0.213, 13.502], [5.016, 5.669, 5.952], [3.93, 6.607, 8.427], [7.219, 10.559, 10.746], [1.214, 7.361, 9.225], [2.994, 4.588, 11.82], [9.648, 1.973, 6.268], [4.716, 5.544, 7.53], [0.732, 0.379, 10.826], [10.43, 6.488, 8.985], [6.643, 5.344, 5.868], [5.637, 10.237, 8.791], [2.336, 6.854, 8.185], [2.965, 3.714, 7.411], [6.07, 1.26, 8.422], [9.225, 1.491, 11.991], [9.049, 7.93, 11.504], [10.417, 3.417, 6.479], [4.815, 8.59, 6.472], [1.498, 7.654, 12.219], [9.85, 0.458, 8.512], [1.824, 6.643, 13.411], [1.166, 9.024, 17.234], [1.374, 2.407, 12.288], [4.158, 6.152, 9.945], [3.967, 4.629, 5.205], [7.546, 1.38, 7.775], [0.984, 8.976, 9.077], [7.747, 0.859, 12.053], [3.644, 0.997, 6.687], [3.87, 9.921, 6.257], [9.304, 4.615, 6.248], [4.136, 2.31, 11.848], [1.226, 3.705, 5.496], [9.121, 5.571, 9.525], [2.054, 5.762, 14.714], [8.76, 9.914, 6.429], [3.258, 1.998, 5.44], [10.441, 10.026, 9.682], [6.595, 2.172, 12.186], [5.84, 2.319, 9.614], [10.419, 7.956, 12.396], [7.876, 8.26, 12.562], [2.073, 2.758, 8.364], [9.006, 2.17, 19.852], [3.435, 9.066, 21.641], [9.005, 5.898, 17.927], [8.74, 7.593, 19.566], [1.683, 7.952, 21.926], [1.413, 8.137, 19.651], [2.587, 8.861, 12.384], [7.593, 1.777, 17.447], [3.644, 5.321, 14.614], [0.569, 5.758, 18.484], [3.502, 2.448, 14.734], [6.017, 4.258, 14.585], [3.178, 2.205, 16.668], [5.34, 6.234, 18.325], [5.717, 2.724, 19.615], [10.434, 0.039, 23.029], [8.682, 4.137, 23.455], [5.181, 4.136, 23.462], [8.269, 7.948, 15.083], [8.685, 1.331, 23.404], [1.686, 9.391, 23.453], [4.066, 7.919, 17.942], [4.73, 9.271, 13.42], [3.396, 5.604, 18.697], [10.433, 9.067, 21.64], [8.682, 9.389, 23.455], [5.183, 6.579, 23.405], [3.435, 5.286, 23.031], [10.43, 1.289, 21.444], [3.435, 0.036, 23.032], [1.68, 6.581, 23.398], [7.138, 5.162, 18.278], [1.679, 1.332, 23.402], [5.072, 9.638, 17.547], [1.874, 4.216, 18.924], [9.296, 9.174, 10.468], [6.934, 0.037, 23.031], [3.436, 3.817, 21.64], [8.682, 2.701, 21.929], [8.803, 2.461, 15.245], [6.929, 3.818, 21.642], [3.435, 1.29, 21.449], [5.184, 9.388, 23.458], [1.093, 10.142, 15.421], [6.928, 6.54, 21.449], [6.271, 1.879, 15.321], [6.931, 9.068, 21.639], [3.648, 0.365, 16.951], [10.433, 6.539, 21.445], [8.682, 7.952, 21.929], [6.932, 5.286, 23.033], [10.385, 9.152, 18.872], [8.18, 9.754, 19.052], [10.596, 3.229, 15.81], [1.223, 1.497, 16.05], [2.148, 7.262, 17.939], [1.686, 4.139, 23.455], [3.434, 6.54, 21.448], [5.187, 1.33, 23.407], [1.894, 6.595, 16.076], [8.685, 6.578, 23.399], [7.288, 3.505, 16.486], [7.208, 1.168, 19.332], [10.434, 3.815, 21.64], [5.183, 7.95, 21.93], [1.685, 2.701, 21.928], [10.434, 5.287, 23.028], [1.689, 3.649, 17.095], [7.774, 0.55, 15.436], [10.634, 0.517, 19.133], [5.182, 2.7, 21.932], [6.932, 1.292, 21.447], [4.865, 2.943, 18.595], [3.496, 2.825, 18.707], [6.518, 7.972, 18.656], [9.054, 8.479, 16.044], [3.355, 9.163, 13.484], [9.367, 7.814, 17.189], [10.382, 1.646, 19.943], [5.262, 5.991, 16.454], [9.345, 4.061, 17.165], [5.238, 3.248, 17.29], [5.201, 2.538, 13.863], [7.986, 5.752, 15.916], [5.588, 0.066, 19.109], [2.736, 9.392, 14.678], [0.473, 0.335, 13.605], [7.566, 6.785, 15.152], [6.581, 9.772, 16.313], [5.957, 8.047, 12.488], [6.355, 6.79, 14.406], [0.996, 2.641, 19.788], [7.723, 8.445, 19.104]]}, "run_times": ["melt and quench of 2 cells with the learned potential PET-MAD, 64 runs (165 atoms): 3,891 to 7,274 s each on 4 vCPUs (AMD EPYC).", "r²SCAN relaxation, 127 runs (165 atoms): 132 to 909 s each on 16 vCPUs (AMD EPYC, Intel Xeon).", "HSE06 single point, 4 runs (165 atoms): 714 to 772 s each on 16 vCPUs (Intel Xeon)."]}